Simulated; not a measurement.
{"formula": "La4MgPd15", "space_group": "P4/mmm", "property": "relaxed structure and formation energy", "method": {"name": "r²SCAN", "program": "dft", "known_error": "On alloys and other crystals with few anions or none in our tests, it missed measured formation enthalpies by 0.05 eV per atom and volumes by 1.5% on average. Its competing phases and elements may have used any of our builds. Put on one zero, their energies agreed within 0.13 meV per atom in nine of ten, but about one magnetic run in fifty ended in another state."}, "notes": ["A learned potential took the relaxation's first steps, and DFT finished it. No distortion of lower symmetry was looked for, except any that an order of spins or orbitals brings, so the crystal may be unstable against one.", "The hull is built from a list of measured and predicted phases of these elements, in the same method. Most of those were relaxed by a learned potential and then loosely by DFT, which in a few left the potential's cell as it was.", "In our tests the cohesive energies of 22 transition metals missed by 0.4 eV per atom on average, and a compound carries its elements' errors in proportion.", "The states at the Fermi level are averaged over about 0.1 eV.", "A label such as La1 counts that element's sites, in the structure's order.", "The formation energy is relative to double hcp La, hcp Mg and fcc Pd (ferromagnetic in r²SCAN, unlike the real metal; the moments lower that metal by about 10 meV per Pd atom).", "Our list of phases has no other structure of this formula, so none was compared."], "values": {"formation_energy_eV_per_atom": -0.739, "energy_above_hull_meV_per_atom": 12, "cohesive_energy_eV_per_atom": 4.69, "band_gap_eV": 0.0, "states_at_fermi_level_per_eV_per_atom": 0.45, "unenhanced_sommerfeld_coefficient_mJ_per_K2_per_mol_of_atoms": 1.07, "density_g_per_cm3": 10.09, "volume_Å3_per_atom": 17.9, "magnetic_order": "none", "dimensions_of_bonding": 3, "is_polar": false, "nearest_neighbours_Å": {"Mg–Pd": 2.77, "Pd–Pd": 2.77, "La–Pd": 2.94}, "neighbours": {"La1 and La2": "12 Pd at 2.94 to 3.00 Å [cuboctahedron]", "Mg": "12 Pd (8 at 2.77 and 4 at 2.95 Å) [cuboctahedron]", "Pd1": "8 Pd at 2.77 Å and 4 Mg at 2.95 Å [cuboctahedron]", "Pd2, Pd3 and Pd4": "8 Pd at 2.95 to 2.99 Å and 4 La at 2.95 to 2.97 Å [cuboctahedron]", "Pd5": "2 Mg at 2.77 Å, 8 Pd (2 at 2.77, 4 at 2.95 and 2 at 2.99 Å) and 2 La at 2.94 Å [cuboctahedron]", "Pd6": "8 Pd (6 at 2.95 and 2 at 2.96 Å) and 4 La (2 at 2.96 and 2 at 3.00 Å) [cuboctahedron]"}, "shortest_distances_of_other_pairs_Å": {"La–Mg": 3.88}, "lowest_mixture_of_other_formulas": [{"formula": "LaPd3", "space_group": "Pm-3m", "share_of_atoms": 0.7, "formation_energy_eV_per_atom": -0.82, "structure_is_from": "the Materials Project"}, {"formula": "LaPd5", "space_group": "P6/mmm", "share_of_atoms": 0.15, "formation_energy_eV_per_atom": -0.594, "structure_is_from": "the Materials Project"}, {"formula": "MgPd2", "space_group": "Pnma", "share_of_atoms": 0.15, "formation_energy_eV_per_atom": -0.587, "structure_is_from": "the Materials Project"}], "energy_above_that_mixture_meV_per_atom": 12}, "structure": {"cell": {"a": 4.178, "c": 20.509}, "sites": [["La", "2g", 0, 0, 0.1892], ["La", "2g", 0, 0, 0.3968], ["Mg", "1a", 0, 0, 0], ["Pd", "1c", 0.5, 0.5, 0], ["Pd", "2e", 0, 0.5, 0.5], ["Pd", "2h", 0.5, 0.5, 0.1925], ["Pd", "2h", 0.5, 0.5, 0.3968], ["Pd", "4i", 0, 0.5, 0.0884], ["Pd", "4i", 0, 0.5, 0.2944]], "relaxed_in": "r²SCAN", "before_relaxation": {"source": "a guess, made by putting other elements into another crystal's structure, and relaxing or resizing it with learned potentials", "space_group": "P4/mmm", "cell": {"a": 4.177, "c": 20.488}, "sites": [["La", "2g", 0, 0, 0.1899], ["La", "2g", 0, 0, 0.3971], ["Mg", "1a", 0, 0, 0], ["Pd", "1c", 0.5, 0.5, 0], ["Pd", "2e", 0, 0.5, 0.5], ["Pd", "2h", 0.5, 0.5, 0.1936], ["Pd", "2h", 0.5, 0.5, 0.3978], ["Pd", "4i", 0, 0.5, 0.0895], ["Pd", "4i", 0, 0.5, 0.2952]]}}, "notes_on_the_results": {"notes": ["The relaxed crystal is itself among the listed phases, one built by analogy with a form of Th₄MgPd₁₅.", "No lower state came from starting with parallel spins."]}, "run_times": {"relaxation_and_ground_state": ["The learned potential PET-MAD, first guess at the structure, which DFT may not use (20 atoms): 12 s on 4 vCPUs (AMD EPYC).", "r²SCAN single point, 2 runs (20 atoms): 39 s (98 k-points, light settings) and 50 s (32 k-points, spin-polarised) on 4 vCPUs.", "r²SCAN single point, 3 runs (20 atoms): from 23 s (98 k-points, spin-polarised, light settings) to 42 s (676 k-points) on 16 vCPUs (Intel Xeon), summing to 88 s.", "r²SCAN relaxation (20 atoms, 128 k-points, 5 steps): 23 s on 16 vCPUs (Intel Xeon).", "r²SCAN single point with band energies (20 atoms, 128 k-points, bands at 77 k-points): 28 s on 16 vCPUs (Intel Xeon).", "Together these used 44 vCPU-minutes."]}}